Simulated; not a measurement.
{"formula": "Sr3GeO5", "space_group": "P4/ncc", "property": "point defect", "of": {"defect": "O vacancy", "site": ["O", "4c", 0.25, 0.25, 0.2921]}, "method": {"name": "r²SCAN supercell at one k-point, searched from several starting structures in PBEsol, corrected for its size, and set against HSE06's band edges", "program": "VASP 6.6.1, with our DFT code for the band edges and the permittivity, and pydefect 0.10.1 for the correction", "known_error": "Seven anion vacancies' levels were 0.6 eV from measured ones on average; formation energies were 0.5 eV off for Schottky and Frenkel pairs, nearly all in halides, and a like calculation of neutral oxygen vacancies was 0.8 eV off."}, "notes": ["The remaining notes are on the crystal's structure and ground state.", "The gap in r²SCAN is typically 20 to 30% too narrow, by our tests."], "caution": "Some of these results are doubtful; see the notes after them.", "values": {"host_band_gap_eV": 4.62, "stable_charges": [2, 1, 0], "further_charges_may_be_stable": true, "transition_levels": [{"charges": "+2/+1", "above_valence_band_eV": 2.9, "below_conduction_band_eV": 1.73}, {"charges": "+1/0", "above_valence_band_eV": 4.08, "below_conduction_band_eV": 0.54}], "formation_energy_with_fermi_level_at_valence_band_top_eV": {"+2": -4.26, "+1": -1.37, "0": 2.72}, "formation_energy_with_fermi_level_in_mid_gap_eV": 0.36, "growth_for_these_energies": {"favours_the_defect": "most", "chemical_potentials_from_elements_at_0_K_eV": {"O": -3.66}, "in_equilibrium_with": ["the phases into which the crystal would decompose, in its place", "elemental Ge", "solid SrO from the Materials Project", "solid Sr₂GeO₄ from the Materials Project"]}, "opposite_growth": {"chemical_potentials_from_elements_at_0_K_eV": {"O": -1.1}, "in_equilibrium_with": ["the phases into which the crystal would decompose, in its place", "O₂ gas at 1000 K and 1 bar"], "adds_to_formation_energy_eV": 2.56}, "unpaired_electrons": {"+2": 0, "+1": 1, "0": 0}, "capture_of_a_carrier": {"charge_before": 1, "captures": "hole", "zero_phonon_line_eV": 2.9, "relaxation_energy_eV": 1.09, "mean_phonon_energy_meV": 40, "huang_rhys_factor": 27.2, "classical_barrier_to_nonradiative_capture_eV": 0.75, "emission_peak_if_radiative_eV": 1.81, "emission_width_at_300_K_eV": 0.61}}, "structure": {"origin_choice": 2, "cell": {"a": 7.074, "c": 11.116}, "sites": [["Sr", "4c", 0.25, 0.25, 0.0114], ["Sr", "8f", 0.0558, 0.9442, 0.25], ["Ge", "4b", 0.75, 0.25, 0], ["O", "4c", 0.25, 0.25, 0.2921], ["O", "16g", 0.0755, 0.663, 0.4023]], "relaxed_in": "r²SCAN", "starting_structure": "a calculated one from the Alexandria database"}, "ground_state": {"method": "r²SCAN", "program": "our DFT code", "energy_above_hull_meV_per_atom": 6, "magnetic_order": "none"}, "notes_on_the_results": {"notes": ["Charges from +2 to 0 were calculated, in a supercell of 72 atoms whose images lie 10.0 Å apart. There, at one mean-value k-point, away from Γ, VASP relaxed seven defect structures with PBEsol, and then, with r²SCAN, the best at each charge that the defect held. A relaxation stops, often at its first step in the second functional, once it is predicted to gain under 4 meV more in the first or 8 meV in the second, and that gain is counted. One that runs out of steps may have up to 50 meV left. The size correction (after Kumagai and Oba) uses a static permittivity of 11.0 to 14.0 by axis. Of two sites it is on the one that is lowest at a charge of +2, by 2.64 eV in PBEsol. Its other charges were started only there, and on another site its levels may differ.", "Aligned by the mean electrostatic potential, HSE06's valence-band top lies 0.75 eV below r²SCAN's, and its conduction-band bottom 0.21 eV above r²SCAN's, whose gap is 3.67 eV with the supercell's settings. Unless it is said below, a deep level stays put while those edges move, so its depth changes by that edge's shift.", "At a charge of +2, its 5 nearest Sr (at first 2.44 to 2.60 Å away) move about 0.3 Å outwards. At a charge of +1, with one unpaired electron and 54% of the atoms' spin on five Sr, its 5 nearest Sr (at first 2.44 to 2.60 Å away) move about 0.2 Å outwards. At a charge of 0, its 5 nearest Sr (at first 2.44 to 2.60 Å away) move about 0.15 Å outwards.", "These energies put the crystal 6 meV per atom above its competing phases of other formulas, which is within the functional's error, so it is taken as level with them, which narrows the chemical potentials' range or fixes them.", "At a charge of +1 the defect can capture a hole from the valence-band top, which frees 2.90 eV. The atoms then move, by 3.2 amu^½ Å in mass-weighted distance, and give 1.09 eV to phonons, so the emission peaks at 1.81 eV. Of that relaxation, 0.46 eV is the correction for the cell's size, mostly for the ions' polarisation beyond it. The motion and its forces are only those within the cell. By the forces that set off that motion, the phonons' mean energy is 40 meV, and so the Huang–Rhys factor is 27. That makes the band 0.49 eV wide at half its height in the cold, and 0.61 eV at 300 K. The two states' parabolas cross 0.75 eV up, which is the classical barrier to capture without light. Any error in HSE06's gap passes into these energies. Stiff modes rule the phonons' mean energy, so the Huang–Rhys factor is a lower bound. The hole is taken from its band's edge, though by this method it first traps itself in this crystal, by 0.84 eV, which would lower the zero-phonon line by as much. In our tests in GaN, this method's emission peaks were 0.15 to 0.9 eV too low.", "No run was made at a negative charge, since the search stops where PBEsol shows no level of the defect's own for more electrons, so such a state isn't ruled out.", "O₂ is taken as no richer than at 1000 K and 1 bar, and all else is at 0 K. With the Fermi level less than 2.13 eV above the valence-band top its energy is below zero, so it would form until it had pushed the Fermi level back.", "HSE06 often makes so wide a gap too narrow, by a few tenths of an eV or, in the widest, by over 2 eV, so levels may lie further from one edge or both than is given, and one just inside the true gap may be missed. The edges' error also passes into the formation energies of charged states, and of those with a shallow or localised carrier."]}, "run_times": {"this_property": ["Our DFT code, r²SCAN single point (36 atoms, 16 k-points): 12 s on 4 vCPUs (Intel Xeon).", "Our DFT code, HSE06 single point with band energies (36 atoms, 18 k-points, bands at 1 k-point): 2.5 min on 16 vCPUs (Intel Xeon).", "Our DFT code, r²SCAN single point with band energies (36 atoms, 32 k-points, bands at 4 k-points): 21 s on 4 vCPUs (Intel Xeon).", "Our DFT code, r²SCAN DFPT Γ-point phonons, permittivity and Born charges with their ground state (36 atoms, 16 k-points, further k-points of its own for the field's response): 1.8 min on 16 vCPUs (AMD EPYC).", "pydefect, finite-size charge corrections, 9 runs: 2 to 3 s each on 4 vCPUs, summing to 20 s.", "Its runs, timed or not, include those on the perfect crystal, and any on an element, but not those behind its hull of competing phases."]}}